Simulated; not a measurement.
{"formula": "Rb2CuMgF6", "space_group": "Pmmm", "property": "relaxed structure and formation energy", "method": {"name": "r²SCAN+U (U = 3 eV on Cu)", "program": "dft", "known_error": "On oxides, oxysalts and halides of mono- and divalent Cu in our tests, each left out of the fit of its elements' energies, it missed measured formation enthalpies by 0.02 eV per atom on average. Its competing phases and elements may have used any of our builds. Put on one zero, their energies agreed within 0.13 meV per atom in nine of ten, but about one magnetic run in fifty ended in another state."}, "notes": ["A learned potential took the relaxation's first steps, and DFT finished it. No distortion of lower symmetry was looked for, except any that an order of spins or orbitals brings, so the crystal may be unstable against one.", "The hull is built from a list of measured and predicted phases of these elements, in the same method. Most of those were relaxed by a learned potential and then loosely by DFT, which in a few left the potential's cell as it was.", "The energies of the metals with a U, and of O₂, F₂ and Cl₂, each have a shift that is fitted to measured formation enthalpies.", "A label such as F1 counts that element's sites, in the structure's order.", "The formation energy is relative to bcc Rb, Cu's fitted energy, hcp Mg and F₂'s fitted energy.", "Our list of phases has no other structure of this formula, so none was compared.", "Its gap is called direct or indirect in the zone of the magnetic cell, which is twice as large as the crystal's primitive cell and folds its bands.", "In our tests on five chlorides and bromides, the gap in r²SCAN with a U was up to 1.5 eV too narrow. We have tested no fluoride, whose gap may be several eV too narrow.", "r²SCAN+U can choose the wrong magnetic order, or give one to a crystal that really has none.", "With a U, an order of the d orbitals can distort a crystal far more than it really does."], "caution": "Some of these results are doubtful; see the notes after them.", "values": {"formation_energy_eV_per_atom": -2.955, "energy_above_hull_meV_per_atom": 25, "band_gap_eV": 2.17, "gap_is_direct": true, "least_direct_gap_eV": 2.17, "density_g_per_cm3": 4.58, "volume_Å3_per_atom": 13.52, "magnetic_order": "antiferromagnetic", "kind_of_order_is_decided_in_this_method": true, "net_moment_μB_per_formula_unit": 0.0, "dimensions_of_bonding": 3, "is_polar": false, "nearest_neighbours_Å": {"Cu–F": 1.98, "Mg–F": 1.98, "Rb–F": 2.84}, "neighbours": {"Rb": "12 F at 2.84 to 2.94 Å [RbF₁₂ cuboctahedron]", "Cu": "6 F (2 at 1.98, 2 at 2.03 and 2 at 2.17 Å) [CuF₆ octahedron]", "Mg": "6 F (2 at 1.98 and 4 at 2.03 Å) [MgF₆ octahedron]", "F1 and F3": "2 Cu at 1.98 to 2.03 Å (180° apart) and 4 Rb at 2.90 to 2.94 Å", "F2 and F4": "2 Mg at 1.98 to 2.03 Å (180° apart) and 4 Rb at 2.87 to 2.90 Å", "F5": "1 Mg at 2.03 Å, 1 Cu at 2.17 Å and 4 Rb at 2.84 Å"}, "shortest_distances_of_other_pairs_Å": {"Rb–Mg": 3.51, "Rb–Cu": 3.54, "Rb–Rb": 3.96, "Cu–Cu": 3.96, "Mg–Mg": 3.96}, "lowest_mixture_of_other_formulas": [{"formula": "RbCuF3", "space_group": "I4/mcm", "share_of_atoms": 0.5, "formation_energy_eV_per_atom": -2.406, "structure_is_from": "the Materials Project"}, {"formula": "RbMgF3", "space_group": "Pm-3m", "share_of_atoms": 0.5, "formation_energy_eV_per_atom": -3.554, "structure_is_from": "the Materials Project"}], "energy_above_that_mixture_meV_per_atom": 25}, "structure": {"cell": {"a": 3.963, "b": 4.062, "c": 8.398}, "sites": [["Rb", "2q", 0, 0, 0.253], ["Cu", "1f", 0.5, 0.5, 0], ["Mg", "1h", 0.5, 0.5, 0.5], ["F", "1b", 0.5, 0, 0], ["F", "1d", 0.5, 0, 0.5], ["F", "1e", 0, 0.5, 0], ["F", "1g", 0, 0.5, 0.5], ["F", "2t", 0.5, 0.5, 0.2582]], "relaxed_in": "r²SCAN+U (U = 3 eV on Cu)", "before_relaxation": {"source": "a calculated one, made by putting other elements into a structure from the Materials Project or the Crystallography Open Database and relaxing it with the learned potential PET-OMat", "space_group": "P4/mmm", "cell": {"a": 4.139, "c": 8.268}, "sites": [["Rb", "2g", 0, 0, 0.2468], ["Cu", "1c", 0.5, 0.5, 0], ["Mg", "1d", 0.5, 0.5, 0.5], ["F", "2e", 0, 0.5, 0.5], ["F", "2f", 0, 0.5, 0], ["F", "2h", 0.5, 0.5, 0.2506]]}}, "notes_on_the_results": {"notes": ["The crystal's structure is within 0.1 Å of space group P4/mmm.", "The crystal's relaxation began in space group P4/mmm with 10 atoms in the primitive cell, and didn't keep that symmetry.", "Through its 6 F, Cu shares corners with 4 Cu (Cu–F–Cu 180°) and 2 Mg. Through its 6 F, Mg shares corners with 2 Cu and 4 Mg (Mg–F–Mg 180°). That count leaves out Rb.", "Occupations of the d shells' natural orbitals, out of 1 for each spin, with U = 3 eV on Cu: Cu, majority 1.00 × 3, 0.99 × 2 and minority 1.00 × 3, 0.99, 0.18.", "The electrons with a U may settle in several states, and this is the lowest that a search found in this cell. The orbitals with a U have less symmetry than the starting structure, and the atoms were free to follow."]}, "run_times": {"relaxation_and_ground_state": ["The learned potential PET-MAD, first guess at the structure, which DFT may not use (10 atoms): 11 s on 4 vCPUs (Intel Xeon).", "r²SCAN+U single point, 15 runs: from 7 s (10 atoms, 64 k-points, light settings) to 32 s (20 atoms, 32 k-points, spin-polarised, light settings) on 4 vCPUs (Intel Xeon), summing to 4.7 min.", "r²SCAN+U search for the lowest filling of the orbitals, 3 runs (spin-polarised, light settings): from 16 s (20 atoms, 9 k-points) to 58 s (10 atoms, 16 k-points) on 4 vCPUs (Intel Xeon), summing to 99 s.", "r²SCAN+U relaxation, 3 runs (10 atoms, 64 k-points, spin-polarised): from 23 s (8 steps) to 39 s (6 steps) on 4 vCPUs, summing to 98 s.", "r²SCAN+U relaxation, 2 runs (spin-polarised): 15 s (10 atoms, 294 k-points, 2 steps) and 43 s (20 atoms, 147 k-points, 7 steps) on 16 vCPUs (Intel Xeon).", "r²SCAN+U single point with band energies, 2 runs (20 atoms, 147 k-points, spin-polarised): 16 s (bands at 4 k-points) and 24 s (bands at 61 k-points) on 16 vCPUs (Intel Xeon).", "Together these used 59 vCPU-minutes."]}}